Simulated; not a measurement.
{"formula": "K3(B12H12)Br", "space_group": "R-3m", "property": "Seebeck coefficient against doping and temperature", "of": {"carriers": "electrons"}, "method": {"name": "Boltzmann equation at a constant relaxation time, on HSE06's bands with spin–orbit coupling, as our own script fitted them to its levels and r²SCAN's", "program": "The DFT code and BoltzTraP2 26.3.1", "known_error": "In our only tests with gaps over 1 eV in r²SCAN, on three oxides and TiCoSb, whose gaps reach 2.2 eV, it fell short of all 14 measured coefficients, typically by a third."}, "notes": ["BoltzTraP2 interpolated the bands from 76 k-points that symmetry leaves distinct, and misses further points near the edges by about 1 meV.", "Each mass is that of one parabolic band with as many electrons and the same conductivity or Seebeck coefficient.", "The values without an axis are for grains of all orientations side by side.", "While one sign of carrier conducts, the coefficient depends on how the relaxation time changes with energy, and not on its length. The second set of values has scattering in proportion to the density of states, which in doped crystals missed measurements by more, nearly always falling short, and sometimes had the wrong sign.", "The highest power factor is sought among the dopings of 10¹⁷ to 10²¹ per cm³ that give the coefficient the carriers' own sign, and leave the Fermi level within 0.5 eV of the gap.", "Doping only moves the Fermi level in the static crystal's bands, which is crude at 10²¹ per cm³. Phonon drag and polarons are left out, and whether the crystal can be so doped or so heated isn't calculated.", "The remaining notes are on the crystal's structure and ground state.", "The gap in r²SCAN is typically 20 to 30% too narrow, by our tests."], "caution": "Some of these results are doubtful; see the notes after them.", "values": {"net_doping_per_cm3": [1e+18, 1e+19, 1e+20, 1e+21], "seebeck_coefficient_microvolt_per_K": {"300 K": [-389, -199, -61, null], "600 K": [-478, -283, -113, null], "900 K": [-532, -336, -154, null]}, "seebeck_coefficient_with_scattering_by_density_of_states_microvolt_per_K": {"300 K": [-339, -158, -38, null], "600 K": [-429, -236, -76, null], "900 K": [-480, -284, -108, null]}, "seebeck_coefficient_by_axis_microvolt_per_K": {"a": {"300 K": [-389, -200, -62, null], "600 K": [-479, -284, -114, null], "900 K": [-533, -337, -155, null]}, "c": {"300 K": [-389, -199, -60, null], "600 K": [-476, -281, -111, null], "900 K": [-530, -333, -152, null]}}, "conductivity_over_relaxation_time_1e18_per_ohm_m_s": {"300 K": [0.063, 0.62, 5.9, null], "600 K": [0.061, 0.61, 5.8, null], "900 K": [0.059, 0.59, 5.6, null]}, "conductivity_over_relaxation_time_by_axis_1e18_per_ohm_m_s": {"a": {"300 K": [0.065, 0.65, 6.2, null], "600 K": [0.064, 0.63, 6.1, null], "900 K": [0.062, 0.62, 5.9, null]}, "c": {"300 K": [0.058, 0.57, 5.3, null], "600 K": [0.056, 0.55, 5.2, null], "900 K": [0.053, 0.53, 5.0, null]}}, "fermi_level_above_the_conduction_band_bottom_eV": {"300 K": [-0.05, 0.02, 0.17, null], "600 K": [-0.16, -0.03, 0.16, null], "900 K": [-0.29, -0.1, 0.13, null]}, "conductivity_mass_in_electron_masses": {"300 K": [0.45, 0.45, 0.47, null], "600 K": [0.46, 0.46, 0.48, null], "900 K": [0.48, 0.48, 0.5, null]}, "seebeck_mass_in_electron_masses": {"300 K": [0.44, 0.44, 0.45, null], "600 K": [0.44, 0.45, 0.45, null], "900 K": [0.45, 0.45, 0.46, null]}, "highest_power_factor_over_relaxation_time_1e10_W_per_m_K2_s": {"300 K": 2.8, "600 K": 7.5, "900 K": 14}, "doping_at_that_power_factor_per_cm3": {"300 K": 3e+19, "600 K": 7e+19, "900 K": 1e+20}, "seebeck_coefficient_at_that_power_factor_microvolt_per_K": {"300 K": -131, "600 K": -137, "900 K": -134}, "gap_of_these_bands_eV": 6.08}, "structure": {"cell": {"a": 9.975, "c": 11.077}, "sites": [["K", "9d", 0.5, 0, 0.5], ["B", "18h", 0.0591, 0.9409, 0.379], ["B", "18h", 0.0959, 0.9041, 0.5289], ["H", "18h", 0.1006, 0.8994, 0.293], ["H", "18h", 0.1638, 0.8362, 0.5513], ["Br", "3a", 0, 0, 0]], "relaxed_in": "r²SCAN", "starting_structure": "a calculated one from the Materials Project"}, "ground_state": {"method": "r²SCAN", "program": "dft", "energy_above_hull_meV_per_atom": 4, "magnetic_order": "none"}, "notes_on_the_results": {"notes": ["The bands are r²SCAN's, corrected by a fit to HSE06's own levels at 36 k-points. Near the edges the fit misses a point that is left out of it by about 3 meV, on average.", "The bands have a gap of 6.08 eV, against a gap of 5.41 eV in r²SCAN with spin–orbit coupling.", "Within 0.3 eV of their bottom, the conduction bands have minima at Γ (one valley).", "A null Seebeck coefficient at one doping is where the Fermi level would lie over 0.5 eV beyond the gap, which wasn't calculated."]}, "run_times": {"this_property": ["r²SCAN+SOC single point with band energies, 4 runs (28 atoms, 32 k-points): from 10 s (bands at 6 k-points) to 22 s (bands at 67 k-points) on 16 vCPUs, summing to 62 s.", "Gaussian-process model of a hybrid's correction to the bands, 3 runs: 1 to 2 s each on 4 vCPUs (Intel Xeon), summing to 4 s.", "HSE06+SOC single point with band energies, 2 runs (28 atoms, 3×3×3 k-mesh, light settings): 2.1 min (bands at 12 k-points) and 2.9 min (bands at 18 k-points) on 16 vCPUs (AMD EPYC).", "BoltzTraP2, band interpolation and Boltzmann transport (28 atoms, 15 bands, 76 irreducible k-points): 4 s on 4 vCPUs (Intel Xeon).", "BoltzTraP2, band interpolation and search for valleys (28 atoms, 15 bands, 76 irreducible k-points): 2 s on 4 vCPUs (Intel Xeon).", "Together these used 98 vCPU-minutes."]}}